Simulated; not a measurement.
{"formula": "HfSn(PO4)2", "space_group": "C2/m", "property": "dielectric response", "method": {"name": "r²SCAN perturbation theory, at 0 K", "program": "dft"}, "notes": ["The indices and the reflectance, at normal incidence, hold well below the gap and above the vibrations, and the polarisability is by Clausius and Mossotti's relation. A single permittivity is a mean over directions, and the single index and the reflectance follow from the mean electronic permittivity. The principal indices are listed lowest first, and the birefringence is their spread.", "Tensors have x along a and y in the plane of a and b, and a Born tensor is that of the atom at its site's listed position, with a row for each direction of the field. An element's sites are numbered in the structure's order.", "The listed frequencies are harmonic, at Γ and transverse, with each degenerate set given once, and a negative one is imaginary. Stability away from Γ wasn't calculated.", "The values leave out spin–orbit coupling.", "The remaining notes are on the crystal's structure and ground state.", "The gap in r²SCAN is typically 20 to 30% too narrow, by our tests."], "caution": "Some of these results are doubtful; see the notes after them.", "structure": {"cell": {"a": 8.341, "b": 5.349, "c": 7.483, "beta": 89.74}, "sites": [["Hf", "2a", 0, 0, 0], ["Sn", "2c", 0, 0, 0.5], ["P", "4i", 0.3559, 0, 0.7721], ["O", "4i", 0.2329, 0, 0.9249], ["O", "4i", 0.2845, 0, 0.5877], ["O", "8j", 0.0371, 0.2639, 0.2017]], "relaxed_in": "r²SCAN", "starting_structure": "a calculated one from the Alexandria database"}, "values": {"static_permittivity": null, "electronic_permittivity": 3.41, "ionic_permittivity": null, "refractive_index": 1.85, "principal_refractive_indices": [1.801, 1.847, 1.886], "birefringence": 0.085, "reflectance_below_the_gap": 0.088, "electronic_polarisability_Å3_per_formula_unit": 17.7, "static_permittivity_tensor": null, "electronic_permittivity_tensor": [[3.41, 0, -0.01], [0, 3.25, 0], [-0.01, 0, 3.56]], "born_charges_e": [{"site": "Hf", "mean": 5.39, "tensor": [[5.52, 0, 0.67], [0, 4.77, 0], [-0.81, 0, 5.9]]}, {"site": "Sn", "mean": 3.53, "tensor": [[3.87, 0, 0.01], [0, 2.6, 0], [0.65, 0, 4.13]]}, {"site": "P", "mean": 4.11, "tensor": [[4.05, 0, -0.01], [0, 4.63, 0], [-0.04, 0, 3.63]]}, {"site": "O1", "mean": -2.08, "tensor": [[-3.21, 0, 1.09], [0, -1.18, 0], [1.28, 0, -1.85]]}, {"site": "O2", "mean": -1.89, "tensor": [[-2.4, 0, -0.7], [0, -1.3, 0], [-0.84, 0, -1.98]]}, {"site": "O3", "mean": -2.3, "tensor": [[-1.57, -1.09, -0.36], [-0.95, -2.92, -0.43], [-0.16, -0.36, -2.41]]}], "infrared_active_frequencies_cm-1": [-82, 16, 48, 92, 117, 165, 200, 231, 286, 384, 410, 515, 554, 614, 921, 947, 1021, 1092], "permittivity_that_each_adds": null, "other_optical_frequencies_cm-1": [125, 134, 183, 216, 265, 353, 412, 457, 537, 562, 644, 948, 979, 1048, 1189], "highest_polar_longitudinal_frequency_cm-1": 1178}, "ground_state": {"method": "r²SCAN", "program": "dft", "energy_above_hull_meV_per_atom": 55, "magnetic_order": "none"}, "notes_on_the_results": {"notes": ["The static permittivity is too unsure to count as a result. A vibration at Γ is imaginary, at 82i cm⁻¹, so in r²SCAN the crystal would distort, unless zero-point motion or heat holds it. The ions' response holds only at a minimum. Moving the atoms along the vibration at 82i cm⁻¹ would lower the space group to Cm. From the electrons and the real vibrations alone, the static permittivity would be 98.7 along b, and from 9.29 to 61.2 in the plane of a and c, with a mean of 56.4. That leaves out a polar vibration that came out imaginary or at zero, so a real crystal's value may be far higher for a field along that vibration's dipole.", "The lowest optical vibration's kinetic energy is 58% Sn and 35% O, and the highest one's 58% O and 42% P.", "By site, the lowest vibration's kinetic energy is 58% Sn, 20% O2 and 15% O3.", "The structure's symmetry forbids piezoelectricity."], "on_the_method": {"known_error": "In our tests against measurements, in r²SCAN, electronic permittivities under 5, in transition metals' compounds, were typically 10% off (4 crystals)."}}, "run_times": {"this_property": ["r²SCAN DFPT Γ-point phonons, permittivity and Born charges with their ground state (12 atoms, 63 k-points, further k-points of its own for the field's response): 42 s on 16 vCPUs (Intel Xeon)."]}}